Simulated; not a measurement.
{"formula": "BaYb2CuO5", "space_group": "Pnma", "property": "a calculation that gave no result", "of": "the elastic constants, and the bulk, shear and Young's moduli, in HSE06", "method": {"name": "small strains in HSE06, starting from the crystal as relaxed in HSE06+D3", "program": "dft", "in_general": "The crystal is relaxed in HSE06, with D3 dispersion if its ground state is in HSE06+D3 or has layers, chains or molecules, and strained slightly along each independent direction, in its magnetic order. Each cell's atoms are relaxed on a coarse k-mesh, and r²SCAN's change of stress on a fine one corrects for that, except in magnetic, correlated or nearly gapless insulators. The moduli are Hill's means at 0 K. The DFT code relaxes the crystal and each strained cell's atoms, and gives the stresses. Our own scripts combine them and fit the constants."}, "notes": ["Its times may leave out other runs that it had begun."], "structure": {"cell": {"a": 11.924, "b": 5.551, "c": 6.98}, "sites": [["Ba", "4c", 0.0957, 0.25, 0.0712], ["Yb", "4c", 0.2117, 0.25, 0.618], ["Yb", "4c", 0.4262, 0.25, 0.8976], ["Cu", "4c", 0.34, 0.25, 0.2868], ["O", "4c", 0.3996, 0.25, 0.5827], ["O", "8d", 0.0671, 0.5054, 0.6647], ["O", "8d", 0.2274, 0.0029, 0.3591]], "relaxed_in": "HSE06+D3", "starting_structure": "a measured one from the Crystallography Open Database"}, "notes_on_the_results": {"notes": ["The electrons did not reach self-consistency."]}, "run_times": {"this_calculation": ["HSE06+D3 relaxation in a fixed cell for the elastic constants, with its SCF unconverged, 3 runs (36 atoms, 18 k-points, spin-polarised): 6.2 to 19 min each on 32 vCPUs (Intel Xeon), summing to 32 min."]}}